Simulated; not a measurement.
{"formula": "La6Y5Mg", "space_group": "Immm", "property": "plasma frequency and Fermi velocity", "method": {"name": "r²SCAN", "program": "The DFT code and BoltzTraP2 26.3.1", "known_error": "In our tests on 28 metals, its plasma frequencies missed the measured ones by 13% in the median and were mostly too high, most of all in the magnets Fe and FeSn, at 1.7 and 2.6 times the measured."}, "notes": ["BoltzTraP2 interpolated the bands from 578 irreducible k-points. The sums over the Fermi surface are at 300 K, without spin–orbit coupling. The plasma frequency is Drude's, unscreened. All electrons are taken to have one mean free path λ, which isn't calculated. Correlations that make electrons heavier are left out.", "These are the figures of the magnetic order that is given, and can change much with that order."], "caution": "The crystal's structure or ground state is in some doubt; see the notes after the results.", "structure": {"cell": {"a": 5.358, "b": 9.72, "c": 16.151}, "sites": [["La", "4g", 0, 0.2569, 0], ["La", "8l", 0, 0.2425, 0.3354], ["Y", "2b", 0, 0.5, 0.5], ["Y", "4i", 0, 0, 0.1632], ["Y", "4j", 0.5, 0, 0.3259], ["Mg", "2c", 0.5, 0.5, 0]], "relaxed_in": "r²SCAN", "starting_structure": "a calculated one from the Alexandria database"}, "values": {"plasma_frequency_eV": 2.58, "rms_fermi_velocity_1e5_m_per_s": 2.93, "resistivity_times_mean_free_path_1e-16_ohm_m2": 23.1, "lowest_plasma_frequency_eV": 2.16, "highest_plasma_frequency_eV": 3.21, "resistivity_times_mean_free_path_along_best_axis_1e-16_ohm_m2": 15.4, "resistivity_times_mean_free_path_along_worst_axis_1e-16_ohm_m2": 30.8}, "ground_state": {"method": "r²SCAN", "program": "dft", "energy_above_hull_meV_per_atom": 51, "magnetic_order": "antiferromagnetic"}, "notes_on_the_results": {"notes": ["The plasma frequency is 3.21 eV along a, 2.23 along c and 2.16 along b, with a root mean square of 2.58. On their own k-mesh, these sums have 1.04 states per eV and atom at the Fermi level.", "The resistivity times λ is 15.4 × 10⁻¹⁶ Ω m² along a, 30.7 along b and 30.8 along c, with a harmonic mean of 23.1.", "The remaining notes are on the crystal's structure and ground state.", "Only some starts reach its moments, and DFT often gives such a metal moments that the real one lacks, so this one's may not be real."]}, "run_times": {"this_property": ["r²SCAN single point with band energies, 7 runs (12 atoms, 225 k-points, spin-polarised): from 99 s (bands at 42 k-points) to 4.0 min (bands at 578 k-points) on 16 vCPUs (AMD EPYC), summing to 20 min.", "BoltzTraP2, band interpolation and Boltzmann transport, 4 runs (12 atoms, 22 bands): from 6 s (93 irreducible k-points) to 12 s (578 irreducible k-points) on 4 vCPUs (Intel Xeon), summing to 33 s.", "Together these used 5.4 vCPU-hours."]}}